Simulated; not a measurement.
{"formula": "LuBi3O6", "space_group": "R-3", "property": "point defect", "of": {"defect": "Sn on Bi's site"}, "method": {"name": "DD-RSH-CAM supercell at one k-point, with the atoms held where r²SCAN left them after a search in PBEsol, and corrected for its size", "program": "VASP 6.6.1, with our DFT code for the band gap and the permittivities, and pydefect 0.10.1 for the correction", "known_error": "Seventeen donors' levels were 0.19 eV from measured ones on average, but the six deeper than 0.1 eV were 0.4 off and the worst 1.7."}, "notes": ["Charges from +1 to −1 were calculated, in a supercell of 60 atoms whose images lie 10.3 Å apart. There, at one mean-value k-point, away from Γ, VASP relaxed nine defect structures with PBEsol, and then, with r²SCAN, the best at each charge that the defect held. A relaxation stops, often at its first step in the second functional, once it is predicted to gain under 4 meV more in the first or 8 meV in the second, and that gain is counted. One that runs out of steps may have up to 50 meV left. The size correction (after Kumagai and Oba) uses a static permittivity of 19 to 41 by axis.", "VASP then ran DD-RSH-CAM on four of the defect's structures and on the perfect cell, with the atoms held. Those are the states that were stable in r²SCAN or might become so, and the hybrid hasn't tested any other charge. The valence-band top is the perfect cell's highest level, moved by r²SCAN's step from its k-point to the true top, and the gap of 4.1 eV is DD-RSH-CAM's by our DFT code. These values leave out spin–orbit coupling, which narrows the ground state's gap by 0.25 eV. DD-RSH-CAM's share of exact exchange falls from 100% at short range to 19% at long range, which is the inverse of the crystal's electronic permittivity, and is half way between at 0.4 Å.", "Only the nearest neighbours are listed, so longer bonds may be left out.", "In our tests on nine oxides of Zn, Cd or main-group metals, DD-RSH-CAM's gap was always wider than the measured one, by 0.7 eV on average. So this gap may be too wide, and levels may lie nearer one edge or both than is given.", "The remaining notes are on the crystal's structure and ground state.", "With spin–orbit coupling a gap in r²SCAN is usually too narrow, so it needn't be nearer the real one than the gap without."], "caution": "Some of these results are doubtful; see the notes after them.", "structure": {"cell": {"a": 10.336, "c": 10.951}, "sites": [["Lu", "3a", 0, 0, 0], ["Lu", "3b", 0, 0, 0.5], ["Bi", "18f", 0.0494, 0.257, 0.2058], ["O", "18f", 0.021, 0.1737, 0.869], ["O", "18f", 0.0526, 0.202, 0.3921]], "relaxed_in": "r²SCAN", "starting_structure": "a calculated one from the Materials Project"}, "values": {"host_band_gap_eV": 4.1, "stable_charges": [1, -1], "transition_levels": [{"charges": "+1/-1", "above_valence_band_eV": 3.06, "below_conduction_band_eV": 1.04}]}, "ground_state": {"method": "r²SCAN", "program": "our DFT code", "energy_above_hull_meV_per_atom": 67, "magnetic_order": "none"}, "notes_on_the_results": {"notes": ["As the Fermi level rises through the gap, the defect's charge goes from +1 to −1. (+1/−1) lies 3.06 eV above the valence-band top and 1.04 eV below the conduction-band bottom. It takes more than one electron at once (negative U), and there the charge 0 lies 0.22 eV higher.", "Counting from the valence-band top, the study from r²SCAN's energies, in HSE06's gap of 3.5 eV, has (+1/−1) at 2.38 eV. That puts (+1/−1) 1.07 eV below HSE06's conduction-band bottom.", "At a charge of −1, it has 3 O at 2.07 to 2.22 Å, where Bi had 4 O at 2.12 to 2.43 Å (of which 1 O is now 3.25 Å away), and one O atom has moved 0.7 Å away from the defect's site. At a charge of +1, it has 6 O at 2.02 to 2.20 Å, where Bi had 4 O at 2.12 to 2.43 Å, and lies 0.3 Å off the site, and 3 O atoms have moved 0.7 to 0.8 Å off their sites.", "At a charge of 0, DD-RSH-CAM leaves a force of 0.9 eV/Å, net of any in the perfect cell, on an atom of a localised state that misses being stable by 0.22 eV, so that state might gain up to some tenths of an eV by relaxing.", "The remaining notes are on the crystal's structure and ground state.", "Without spin–orbit coupling, a wide gap in r²SCAN of an oxide of Bi is typically within about 10% of the measured edge of absorption."]}, "run_times": {"this_property": ["Our DFT code, r²SCAN DFPT permittivity and Born charges with their ground state (20 atoms, 54 k-points, further k-points of its own for the field's response): 89 s on 4 vCPUs (Intel Xeon Platinum 8175M).", "Our DFT code, RPA@r²SCAN dielectric matrix at one q-point with its ground state (20 atoms, 4 k-points, 1,409 empty bands, 150 eV screening cutoff): 57 s on 16 vCPUs (Intel Xeon).", "Our DFT code, DD-RSH-CAM single point (20 atoms, 54 k-points): 86 s on 16 vCPUs (AMD EPYC).", "Our DFT code, DD-RSH-CAM's screened stand-in single point with band energies (20 atoms, 54 k-points, bands at 1 k-point): 2.6 min on 16 vCPUs (AMD EPYC).", "Our DFT code, r²SCAN single point (20 atoms, 54 k-points): 15 s on 4 vCPUs (AMD EPYC).", "Our DFT code, HSE06 single point with band energies (20 atoms, 54 k-points, bands at 1 k-point): 2.3 min on 16 vCPUs (AMD EPYC).", "Our DFT code, r²SCAN single point with band energies (20 atoms, 54 k-points, bands at 4 k-points): 6 s on 4 vCPUs (AMD EPYC 9R45).", "Our DFT code, r²SCAN DFPT Γ-point phonons, permittivity and Born charges with their ground state (20 atoms, 54 k-points, further k-points of its own for the field's response): 3.7 min on 4 vCPUs (Intel Xeon 6975P-C).", "pydefect, finite-size charge corrections, 18 runs: 2 to 3 s each on 4 vCPUs, summing to 42 s.", "Its runs, timed or not, include those on the perfect crystal, and the semilocal search for the defect's structures."]}}